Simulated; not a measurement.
{"formula": "Pd2Cu3Au", "space_group": "P4/mmm", "property": "relaxed structure and formation energy", "method": {"name": "r²SCAN", "program": "dft", "known_error": "On alloys and other crystals with few anions or none in our tests, it missed measured formation enthalpies by 0.05 eV per atom and volumes by 1.5% on average. Its competing phases and elements may have used any of our builds. Put on one zero, their energies agreed within 0.13 meV per atom in nine of ten, but about one magnetic run in fifty ended in another state."}, "notes": ["The values with spin–orbit coupling rest on a further run, with no atom moved. All the others leave it out.", "The hull is built from a list of measured and predicted phases of these elements, in the same method. Most of those were relaxed by a learned potential and then loosely by DFT, which in a few left the potential's cell as it was.", "In our tests the cohesive energies of 22 transition metals missed by 0.4 eV per atom on average, and a compound carries its elements' errors in proportion.", "The states at the Fermi level are averaged over about 0.1 eV.", "A label such as Cu1 counts that element's sites, in the structure's order.", "The formation energy is relative to fcc Pd (ferromagnetic in r²SCAN, unlike the real metal; the moments lower that metal by about 10 meV per Pd atom), fcc Cu and fcc Au."], "caution": "Some of these results are doubtful; see the notes after them.", "values": {"formation_energy_eV_per_atom": -0.125, "energy_above_hull_meV_per_atom": 15, "cohesive_energy_eV_per_atom": 4.01, "band_gap_eV": 0.0, "states_at_fermi_level_per_eV_per_atom": 0.25, "unenhanced_sommerfeld_coefficient_mJ_per_K2_per_mol_of_atoms": 0.58, "density_g_per_cm3": 12.2, "volume_Å3_per_atom": 13.62, "magnetic_order": "none", "formation_energy_with_spin_orbit_eV_per_atom": -0.128, "band_gap_with_spin_orbit_eV": 0.0, "states_at_fermi_level_with_spin_orbit_per_eV_per_atom": 0.25, "dimensions_of_bonding": 3, "is_polar": false, "nearest_neighbours_Å": {"Pd–Cu": 2.58, "Cu–Au": 2.65}, "neighbours": {"Pd": "8 Cu (4 at 2.58 and 4 at 2.59 Å), 5 Pd (1 at 2.89 and 4 at 3.04 Å) and 1 Au at 2.96 Å", "Cu1": "8 Pd at 2.59 Å and 6 Cu (2 at 2.87 and 4 at 3.04 Å)", "Cu2": "4 Pd at 2.58 Å, 4 Au at 2.65 Å and 6 Cu (1 at 2.87, 4 at 3.04 and 1 at 3.08 Å)", "Au": "8 Cu at 2.65 Å, 2 Pd at 2.96 Å and 4 Au at 3.04 Å"}, "lowest_mixture_of_other_formulas": [{"formula": "PdCu2Au", "space_group": "I4/mmm", "share_of_atoms": 0.5, "formation_energy_eV_per_atom": -0.14, "structure_is_from": "OQMD"}, {"formula": "Pd5Cu6Au", "space_group": "Cmmm", "share_of_atoms": 0.5, "formation_energy_eV_per_atom": -0.139, "structure_is_from": "OQMD"}], "energy_above_that_mixture_meV_per_atom": 15}, "structure": {"cell": {"a": 3.045, "c": 8.812}, "sites": [["Pd", "2g", 0, 0, 0.1637], ["Cu", "1c", 0.5, 0.5, 0], ["Cu", "2h", 0.5, 0.5, 0.3254], ["Au", "1b", 0, 0, 0.5]], "relaxed_in": "r²SCAN", "before_relaxation": {"source": "a calculated one from the Alexandria database", "space_group": "P4/mmm", "cell": {"a": 2.894, "c": 10.168}, "sites": [["Pd", "2g", 0, 0, 0.1626], ["Cu", "1c", 0.5, 0.5, 0], ["Cu", "2h", 0.5, 0.5, 0.325], ["Au", "1b", 0, 0, 0.5]]}}, "notes_on_the_results": {"notes": ["DFT reaches this structure both by itself and after a learned potential has taken the relaxation's first steps. No distortion of lower symmetry was looked for, except any that an order of spins or orbitals brings, so the crystal may be unstable against one.", "In a separate calculation of its elastic constants at 0 K, a strain lowered the structure's energy, so it came out mechanically unstable. These values are for it undistorted.", "The crystal's relaxation moved far from the starting structure.", "Another structure of this formula, one from Alexandria in space group Cmmm, lies 8 meV per atom below the crystal. That structure has a formation energy of −0.133 eV per atom and 13.7 Å³ per atom, and is listed with 6 atoms in its primitive cell. On its own mesh of k-points, that structure's gap is zero in r²SCAN.", "No lower state came from starting with parallel spins."]}, "run_times": {"relaxation_and_ground_state": ["The learned potential PET-MAD, first guess at the structure, which DFT may not use (6 atoms): 10 s on 4 vCPUs (Intel Xeon).", "r²SCAN single point, 6 runs (6 atoms): from 7 s (384 k-points, light settings) to 17 s (1,024 k-points) on 4 vCPUs (AMD EPYC), summing to 66 s.", "r²SCAN relaxation, 3 runs (6 atoms): from 8 s (243 k-points, 2 steps) to 15 s (432 k-points, 6 steps) on 4 vCPUs (AMD EPYC), summing to 37 s.", "r²SCAN single point with band energies (6 atoms, 486 k-points, bands at 247 k-points): 15 s on 4 vCPUs (AMD EPYC).", "r²SCAN single point with density of states (6 atoms, 288 k-points, 2,304-point k-mesh for the density of states): 14 s on 4 vCPUs (AMD EPYC).", "r²SCAN+SOC single point with density of states (6 atoms, 288 k-points, 2,304-point k-mesh for the density of states): 19 s on 16 vCPUs (AMD EPYC).", "Together these used 15 vCPU-minutes."]}}